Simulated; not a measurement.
{"formula": "TiTaMnCo", "space_group": "P4mm", "property": "electric field gradients and quadrupole couplings", "method": {"name": "r²SCAN", "program": "dft", "known_error": "In our tests on 74 crystals, none a known magnet or with a U, 83 quadrupole couplings lay typically 10% from the measured ones, but small ones can be far off, and in four salts with nearly degenerate d orbitals Fe's Mössbauer splittings were mostly 1.6 to 3 times too large."}, "notes": ["The gradients are for atoms at rest. Vzz is the tensor's principal value of largest size. A coupling is the size of eQVzz/h, for the isotope's tabulated quadrupole moment Q (Stone, IAEA, INDC(NDS)-0833, 2021).", "Spin–orbit coupling is left out, which can move the gradients at and beside Ta. In our tests it moved some heavy elements' by next to nothing, and Bi's in Bi₂Se₃ by over half.", "The gradients are those of the magnetic state, whose order, uneven filling of the orbitals or slight distortion can give a site a gradient or an asymmetry that the structure's symmetry forbids. Where it makes a site's atoms differ, the largest is given. An NQR line leaves out the hyperfine field of that order, which would split it.", "The remaining notes are on the crystal's structure and ground state.", "r²SCAN puts the magnetic metals Cr, Fe and Co too low in energy beside many of their compounds, so one that has been made can seem unstable, most of all where that element is among its competing phases.", "r²SCAN can give a metal moments that are too large, or that the real one lacks, and can choose the wrong order."], "caution": "Some of these results are doubtful; see the notes after them.", "values": {"sites": {"Ti": {"Vzz_1e21_V_per_m2": 0.05, "asymmetry": 0.0, "isotope": "49Ti", "quadrupole_coupling_size_MHz": 0.3, "highest_NQR_line_MHz": 0.064}, "Ta": {"Vzz_1e21_V_per_m2": 6.39, "asymmetry": 0.0, "isotope": "181Ta", "quadrupole_coupling_size_MHz": 490, "highest_NQR_line_MHz": 105}, "Mn": {"Vzz_1e21_V_per_m2": 1.03, "asymmetry": 0.0, "isotope": "55Mn", "quadrupole_coupling_size_MHz": 8.24, "highest_NQR_line_MHz": 2.47}, "Co": {"Vzz_1e21_V_per_m2": -1.36, "asymmetry": 0.0, "Vzz_axis": "along c", "isotope": "59Co", "quadrupole_coupling_size_MHz": 13.8, "highest_NQR_line_MHz": 2.95}}}, "structure": {"cell": {"a": 3.027, "c": 5.986}, "sites": [["Ti", "1a", 0, 0, 0], ["Ta", "1a", 0, 0, 0.4903], ["Mn", "1b", 0.5, 0.5, 0.2445], ["Co", "1b", 0.5, 0.5, 0.7495]], "relaxed_in": "r²SCAN", "starting_structure": "a calculated one from the Alexandria database"}, "ground_state": {"method": "r²SCAN", "program": "dft", "energy_above_hull_meV_per_atom": 45, "magnetic_order": "ferromagnetic"}, "notes_on_the_results": {"notes": ["By Löwdin's projections, Co's d orbitals hold 7.77 electrons, and dxy + dx²−y² − (dxz + dyz)/2 − dz² is −0.01, with z along the axis of Vzz. These counts move charge from anions to cations, so they compare only between sites with like neighbours, and to about 0.03 electron. A positive imbalance makes Vzz more positive, but uneven p orbitals, which aren't counted, often outweigh it.", "At Ti, Ta and Mn, a coarser mesh of k-points may change the gradient by up to a quarter, or by 0.04 × 10²¹ V/m² where it is small."]}, "run_times": {"this_property": ["r²SCAN single point with electric field gradients, 2 runs (4 atoms, spin-polarised): 73 s (7,056 k-points) and 2.7 min (17,576 k-points) on 16 vCPUs (AMD EPYC).", "r²SCAN single point (4 atoms, 3,872 k-points, spin-polarised): 2.2 min on 4 vCPUs (AMD EPYC).", "Together these used 72 vCPU-minutes."]}}